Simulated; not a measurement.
{"step": "TaCp(NH)* + H* → Ta(NH)* + CpH*", "abbreviations": {"CpH": "cyclopentadiene, C5H6", "Cp": "cyclopentadienyl, C5H5"}, "face": "ε-TaN(10-11)", "about": "Part of a network of reactions for the thermal atomic layer deposition of TaN on itself. The slab was cut from the crystal at rev-vdW-DF2's lattice (a = 5.210, c = 2.913 Å), and is 9.2 Å thick, with its lowest 58% of atoms held and N outermost. In rev-vdW-DF2 it had the lowest surface energy of 12 endings with the film's own formula, of 4 low-index faces that aren't polar, each in its smallest cell. In rev-vdW-DF2's tests of this slab with Cl, CO and an adatom, a finer k-mesh than the energies' moved an energy of adsorption by up to 0.02 eV (0.7%), a wider cell (where the site was the same) by 0.006 eV (0.3%), and more held layers by 0.03 eV (1.1%), where the percentages are of those energies' mean size. Vibrations are taken on a rigid slab, so by the reduced mass the stretch of a bond to one of its N, other than H's, can be a quarter or more too low. The film is taken to be this form of the crystal, though it may grow in another, or be amorphous.", "method": "Plane-wave PAW DFT in our DFT code. rev-vdW-DF2 made the structures and vibrations, from starts that learned potentials proposed, and r²SCAN+rVV10, optB88-vdW and RPBE are single points on those structures. optB88-vdW is close kin to rev-vdW-DF2, so their agreement shows little, and RPBE has no dispersion, so it binds large fragments too weakly. A star marks what is adsorbed. Each fragment is alone in its cell on a clean face, where a film that grows is crowded and rough. Energies are electronic, with no zero-point energy unless they say so. The slab is Ta48N48, with its lowest 56 atoms held, in a cell of 1.12 nm² by 27.5 Å, with a dipole correction. Its k-mesh is 2×2 shifted for structures and 3×3 shifted for energies, which are extrapolated from a Gaussian smearing of 0.2 eV. Each energy had a search for lower electronic states. rev-vdW-DF2's also tested for a magnet, and the other methods have spin only where it found one. Wavenumbers are with the slab held still, so by the reduced mass the stretch of a bond to one of its atoms is too low, by up to about half where that atom is much the lighter. Reactants and products are each at their lowest found, and apart, from runs that aren't among those timed here. Atoms count as bonded within 1.22 times the sum of their covalent radii plus 0.1 Å, and hollows of different stacking aren't told apart.", "search": "The learned potential PET-MAD began 64 scans, and refined the lowest. Another learned potential climbed from 32 copies of the lowest tops. DFT tried 1 of the lowest paths, and a lower one may exist. Moves between sites and conformers are taken to be faster than the step. One calculator jumped between all these structures, which is the likely cause of any warning on its trajectory's energy.", "known_errors": ["Against 15 barriers of small molecules on Ru, Rh, Ir and NiAl, derived from measurements (three are those of functionals that match molecular beams, one of them RPBE), the mean absolute error was 0.41 eV (46% of the mean size) in rev-vdW-DF2, 0.50 (55%) in r²SCAN+rVV10, 0.35 (39%) in optB88-vdW and 0.16 (18%) in RPBE. On average rev-vdW-DF2 put the 7 from the gas 0.56 eV (77%) too low, the 5 splittings on the surface 0.29 eV (31%) too low and the 3 recombinations 0.28 eV (22%) too high. In rev-vdW-DF2, 29 differences between them of over 0.2 eV (0.87 on average) were 58% off, and 86% had the right sign. So rev-vdW-DF2 missed our pass mark (0.2 eV and 25%, with differences under 50% off and 85% right in sign). RPBE met it. Trends between faces are barely tested. No measured case had a halogen, a precursor or a large ligand, or was on Mo or a silicide.", "In all 26 whole reactions that were checked against tabulated enthalpies (of metal halides, carbonyls and RuO₄), all four methods put the way from the gaseous precursor to the film too far uphill, by a mean 1.6 to 1.9 eV a molecule (47% to 57% of the mean size). Their spread doesn't show this error, and how it's shared among the steps is unknown.", "A random 162 steps were searched again on PET-MAD alone, about three times as hard and from another seed. In rev-vdW-DF2 its top was over 0.1 eV lower (about 14% of a typical barrier) in 24, and that much higher in 11. Only 10 of the lower ones were converged saddles that lead to the products, and those were at most 0.5 eV lower.", "As a test of the program alone, VASP made r²SCAN+rVV10 single points on the same structures for 1099 steps of smaller fragments without spin. Its barriers differed from our DFT code's by a mean 0.004 eV (0.6% of their mean size), and by at most 0.03."], "outcome": "The top is a saddle that was converged on DFT's forces, with a negative curvature along its mode. DFT relaxations from its two sides gave the structures before and after it. Those could stop at 0.05 eV/Å, so either may be a shelf and no true minimum. It's the highest point of a path of several stages, not all of which DFT followed. The saddle's mode hardly changes the reacting Ta–C or C–H distance, so it's mainly another motion, such as a turn, a slide or an approach to the slab.", "top_above_the_reactants_eV": {"rev-vdW-DF2": 3.76, "r²SCAN+rVV10": 4.06, "optB88-vdW": 3.66, "RPBE": 3.82, "range": "0.40 eV, 10% of their mean size (0.40 eV without RPBE)"}, "reaction_energy_eV": {"rev-vdW-DF2": 1.46, "r²SCAN+rVV10": 1.44, "optB88-vdW": 1.4, "RPBE": 1.76, "range": "0.36 eV, 24% of their mean size (0.06 eV without RPBE)", "signs": "agree"}, "rates": {"about": "By transition-state theory, at kT/h over the highest in free energy of the top and the two sides, with no tunnelling, diffusion or count of equivalent paths. Where two fragments meet, a constant is per site, and is to be multiplied by both coverages. The adsorbate's atoms vibrate harmonically on a rigid slab, with imaginary modes and those under 50 cm⁻¹ raised to that, which understates the entropy of what is loosely bound.", "°C": [200, 300, 400], "forward": {"rev-vdW-DF2_zero_point_change_to_the_top_eV": 0.07, "rev-vdW-DF2_prefactor_over_the_top_at_300_°C_per_s": "3.7e+12", "log10_rate_constant_per_s": {"rev-vdW-DF2": [-28.3, -21.1, -16.1], "r²SCAN+rVV10": [-31.5, -23.8, -18.4], "optB88-vdW": [-27.3, -20.3, -15.4], "RPBE": [-29.0, -21.7, -16.6], "range": [4.2, 3.5, 3.0], "range_without_RPBE": [4.2, 3.5, 3.0]}}, "backward": {"rev-vdW-DF2_zero_point_change_to_the_top_eV": 0.03, "rev-vdW-DF2_prefactor_over_the_top_at_300_°C_per_s": "3.3e+13", "log10_rate_constant_per_s": {"rev-vdW-DF2": [-11.2, -6.9, -3.8], "r²SCAN+rVV10": [-14.7, -9.7, -6.2], "optB88-vdW": [-10.9, -6.6, -3.5], "RPBE": [-8.8, -4.8, -2.0], "range": [5.9, 4.9, 4.2], "range_without_RPBE": [3.8, 3.1, 2.7]}}}, "in_rev-vdW-DF2": {"apart": {"TaCp(NH)*": "Ta to 2 N and 4 Ta; C to 1 Ta; N to 2 Ta", "H*": "H to 2 Ta", "Ta(NH)*": "Ta to 1 N and 4 Ta; N to 2 Ta", "CpH*": "C to 2 Ta; C to 3 Ta; H to 1 Ta; C to 1 Ta (×2)"}, "along_the_path": {"before": {"eV_against_the_top_on_the_structures_mesh": -1.08, "parting_Ta1–C2_Å": 2.9, "forming_C4–H14_Å": 1.1, "bonded": "Ta to 2 N and 4 Ta; C to 2 Ta (×2); C to 1 Ta (×2); N to 1 Ta"}, "top": {"eV_against_the_top_on_the_structures_mesh": 0.0, "parting_Ta1–C2_Å": 3.42, "forming_C4–H14_Å": 1.1, "bonded": "Ta to 2 N and 3 Ta; C to 1 Ta (×4); N to 1 Ta"}, "after": {"eV_against_the_top_on_the_structures_mesh": -0.24, "parting_Ta1–C2_Å": 3.59, "forming_C4–H14_Å": 1.1, "bonded": "Ta to 2 N and 4 Ta; C to 1 Ta (×4); N to 1 Ta"}}, "at_the_top": {"bonds_to_the_slab_Å": {"Ta1–N(s)": [2.01, 2.07], "Ta1–Ta(s)": [2.76, 2.81, 2.9], "C2–Ta(s)": [2.41], "C6–Ta(s)": [2.45], "C8–Ta(s)": [2.48], "C10–Ta(s)": [2.46], "N12–Ta(s)": [2.06]}, "own_bonds_Å": {"C2–C4": 1.52, "C4–C6": 1.52, "C6–C8": 1.42, "C2–C10": 1.44, "C8–C10": 1.41, "Ta1–N12": 2.0}, "bader_charge_e": -0.23, "bader_charges_e": {"Ta1": 1.37, "C2": -0.23, "C4": 0.06, "C6": -0.22, "C8": -0.11, "C10": -0.21, "N12": -1.4}, "work_function_eV": {"clean": 4.28, "with_it": 3.96}, "d_band_centre_of_the_bonded_atoms_when_clean_eV": 0.9, "largest_move_of_a_slab_atom_Å": 0.95, "wavenumbers_cm-1": "74 82 87 110 133 155 184 231 234 315 408 421 536 558 643 653 656 726 753 793 839 908 924 939 964 997 1037 1060 1101 1187 1231 1307 1374 1390 1427 2787 3013 3017 3079 3094 3143 3426", "structure_Å": "Ta1 0.00 0.00 0.90; C2 -2.34 2.33 1.78; H3 -1.59 1.58 2.02; C4 -2.30 3.69 2.47; H5 -2.39 3.58 3.58; C6 -3.59 4.26 1.89; H7 -3.93 5.28 2.07; C8 -4.47 3.17 1.68; H9 -5.55 3.23 1.52; C10 -3.72 1.98 1.61; H11 -4.12 0.96 1.57; N12 1.92 0.02 1.47; H13 2.54 -0.31 2.21; H14 -1.40 4.28 2.25; Ta(s) -1.65 0.62 -1.28; Ta(s) 0.37 -2.03 -0.93; N(s) 0.37 1.20 -0.74; Ta(s) 2.51 0.60 -0.41; N(s) -1.89 -0.60 0.57; Ta(s) -3.01 3.33 -0.31"}}, "doubts": ["Some of these results are doubtful; see the notes after them."], "notes_on_the_results": {"doubts": ["On a rigid slab the saddle has no imaginary mode, so its lowest one is left out of the rates.", "The top moves an atom of the slab by 0.95 Å, so it doesn't simply lie on the face as that was cut."]}, "run_times": ["a search for a fragment's poses with the learned potential PET-MAD (109 atoms): 879 s on 16 vCPUs (AMD EPYC).", "a search for a step's saddles with the learned potential PET-MAD (110 atoms): 3,509 s on 16 vCPUs (AMD EPYC).", "rev-vdW-DF2 search for a saddle and its ends in our DFT code, with the learned potential PET-MAD choosing the steps (110 atoms): 17,848 s on 16 vCPUs (Intel Xeon).", "rev-vdW-DF2 relaxation of a slab in our DFT code (96 atoms): 72 s on 16 vCPUs (AMD EPYC).", "rev-vdW-DF2 single point on a slab in our DFT code, with a search for lower electronic states, 3 runs (96 to 110 atoms): 88 to 1,893 s each on 16 vCPUs (AMD EPYC, Intel Xeon).", "r²SCAN+rVV10 single point on a slab in our DFT code, with a search for lower electronic states, 2 runs (96 to 110 atoms): 280 to 345 s each on 16 vCPUs (AMD EPYC).", "optB88-vdW single point on a slab in our DFT code, with a search for lower electronic states, 2 runs (96 to 110 atoms): 127 to 131 s each on 16 vCPUs (Intel Xeon).", "RPBE single point on a slab in our DFT code, with a search for lower electronic states, 2 runs (96 to 110 atoms): 103 to 125 s each on 16 vCPUs (AMD EPYC, Intel Xeon).", "searches for saddles and their ends with a learned potential, and not DFT (110 atoms): 17 s on one shared H100.", "rev-vdW-DF2 force constants of an adsorbate by finite differences in our DFT code, 3 runs (110 atoms): 1,000 to 2,555 s each on 16 vCPUs (Intel Xeon)."]}